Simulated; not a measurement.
{"material": "amorphous SiO₂/largely crystalline HfO₂ with an oxide layer of 75% Zr and 25% P", "family": "dipole layers between amorphous silica and largely crystalline hafnia", "design": {"dopant": "P", "codopant": "Zr", "share": 75}, "added_cations_1e14_per_cm2": {"P": 1.81, "Zr": 5.44}, "method": "Learned potentials made this structure. NEP89 quenched the two films, and PET-MAD relaxed them, and then, with every mass set to 25 u, melted the middle of the stack at 5000 K, held it at 3200 K for 4.5 ps, cooled it to 1400 K in 9 ps and then to 100 K, and relaxed it. r²SCAN at 500 eV (PAW, Γ point, dipole correction) then relaxed it for up to 12 steps, towards 0.12 eV/Å. Atoms tagged 0 stayed where the potentials put them, and those tagged 2 moved as one body. The undoped stacks' and crystalline oxides' values were calculated beforehand in the DFT code, with the same PAW files. A threshold shift is the vacuum step of a blank, which is the same stack with a layer of HfO₂, less this stack's. In trials with P alone, no chain of bonds joined the silica to the hafnia in 3 of 16 cells. The shift of such a cell is that of two separate faces with the oxide between them, and not of a bonded gate stack.", "check_against_measurements": "This method missed its check: for six elements, differences between mean shifts were 0.32 V off, where 0.25 was allowed and predicting no change gives 0.44. That supports a large change's direction, and not its size. The other quantities are unchecked. No measured shift was compared for P. No measured shift was compared for Zr.", "limits": "There is no silicon channel, gate metal or fixed charge, and the layer was put at the interface by hand. The potentials have no explicit long-range electrostatics. PET-MAD's energies favour large dipoles more than r²SCAN's do, so it probably exaggerates differences between layers. The slab's free faces can set its gap. The melt's height is fixed by an assumed volume for each oxide, which the added thickness mostly repeats.", "note": "This is one small glass. Its step scatters from glass to glass by 0.6 to 1.2 V, depending on the layer, so only the mean of many is a prediction. A state's shares are as the DFT code divides it among the atoms, and another division would give other shares.", "zero_of_the_shifts": "The blank only adds HfO₂ to HfO₂, which should shift nothing, yet its vacuum step lies 0.26 ± 0.05 V from that of the stack with no layer, for an unknown cause. So the zero of these shifts is unsure by about that much, and those from the blank were mostly more negative than the measured ones. This layer's mean shift is negative from the blank and positive from the stack with no layer, so the calculation doesn't show which way it moves a threshold.", "threshold_shift_of_all_cells_V": {"mean": -0.114, "standard_error": 0.075, "cells": 125, "mean_from_the_stack_with_no_layer": 0.138}, "r2SCAN": {"vacuum_step_hafnia_less_silica_eV": -0.115, "slab_gap_eV": 4.16, "highest_filled_state_shares": {"O": 0.95, "Si": 0.0, "Hf": 0.05, "Zr": 0.0, "P": 0.0}, "lowest_empty_state_shares": {"O": 0.34, "Si": 0.01, "Hf": 0.03, "Zr": 0.61, "P": 0.0}, "threshold_shift_V": -1.808, "largest_force_left_eV_per_angstrom": 0.551, "dopants": {"P": {"effective_coordination_number": 3.94, "oxygen_bond_angstrom": 1.541, "share_of_its_oxygens_on_Si": 0.12, "share_of_its_oxygens_on_Hf": 0.5}, "Zr": {"effective_coordination_number": 4.89, "oxygen_bond_angstrom": 2.05, "share_of_its_oxygens_on_Si": 0.5, "share_of_its_oxygens_on_Hf": 0.38}}, "Si_O_Si_bridges": 40, "oxygens_on_one_Si": 15, "O_O_bonds": 0}, "structure_from_the_learned_potentials": {"cell_angstrom": [10.5, 10.5, 29.0], "elements": "O O O O O Si O Si O O O O Si O Si O Si O Si O O O O Si O Si Si Si O Si O O O Si O Si Si O Si Si O O Si O O Si O Si O O O O O O O Si Si O O O O Si O O O O O O Si O O Si O O O O Hf O Hf Hf Hf Hf O O O O O O O Hf O O O O O O Hf O Hf Hf O O O O O O Hf O O O O Hf O Hf O O O Hf O Hf O O O O Hf O O O O O Hf Hf Hf O O Hf Hf O O Hf O Hf Hf Hf O O Zr O O Zr O O P O Zr O Zr O O O O O P Zr O Zr O O O", "tags": "1110100010101001100111111110100100011111110100100011001110100000010000101121112222212122212111212212111121221121212122222211221222121111121121121111111111111111111111111", "positions_angstrom": [[3.505, 2.065, 9.6], [2.409, 7.701, 9.618], [6.512, 6.491, 12.026], [7.817, 4.798, 7.784], [2.916, 3.546, 11.818], [1.522, 1.25, 6.034], [5.402, 3.393, 7.527], [4.64, 0.647, 6.165], [9.848, 9.879, 10.945], [2.52, 8.545, 5.214], [3.843, 4.558, 9.57], [1.077, 5.396, 6.514], [4.223, 0.689, 9.176], [9.558, 6.74, 7.746], [8.636, 4.002, 6.628], [9.673, 1.573, 9.668], [2.17, 7.287, 11.159], [3.071, 0.876, 5.92], [10.462, 2.067, 8.387], [3.517, 7.478, 11.988], [9.009, 7.339, 11.238], [7.408, 6.506, 9.5], [5.593, 9.713, 12.69], [0.396, 4.656, 10.619], [9.568, 1.544, 12.539], [9.916, 8.548, 11.869], [6.3, 10.108, 11.299], [1.106, 8.886, 5.931], [7.554, 6.192, 14.376], [4.436, 5.568, 5.532], [0.708, 10.421, 5.471], [1.234, 3.454, 9.726], [4.964, 9.688, 5.531], [10.241, 6.297, 6.326], [1.336, 2.779, 5.428], [1.792, 7.279, 15.043], [6.299, 5.717, 13.451], [7.548, 0.654, 11.202], [5.734, 2.938, 14.399], [9.162, 0.827, 11.177], [1.559, 5.751, 10.958], [9.644, 5.029, 9.704], [2.011, 4.146, 6.06], [0.96, 8.1, 11.863], [1.316, 8.785, 7.558], [4.153, 4.334, 8.012], [1.713, 2.363, 14.147], [5.995, 3.208, 6.003], [0.04, 7.7, 5.548], [4.352, 5.691, 7.153], [4.914, 6.291, 14.175], [9.238, 8.78, 13.296], [7.597, 3.036, 5.897], [9.241, 5.176, 5.659], [2.958, 10.197, 9.113], [2.894, 3.393, 10.232], [7.415, 7.272, 10.916], [9.753, 3.099, 7.369], [8.955, 6.446, 16.606], [5.626, 4.54, 5.138], [3.855, 8.33, 7.452], [4.02, 8.399, 5.823], [4.667, 7.1, 5.086], [5.421, 1.825, 5.399], [1.115, 1.322, 7.579], [5.21, 0.282, 10.335], [2.792, 3.655, 7.414], [5.012, 0.698, 7.749], [2.661, 8.774, 8.475], [3.067, 4.83, 5.018], [6.006, 4.118, 13.256], [8.626, 5.834, 8.714], [2.251, 0.257, 20.293], [3.95, 0.139, 18.398], [2.302, 1.962, 23.98], [2.733, 8.473, 14.472], [4.007, 9.316, 19.903], [4.022, 7.87, 18.424], [7.552, 8.36, 23.553], [2.301, 5.774, 22.458], [0.552, 8.361, 23.556], [0.552, 3.11, 23.555], [7.552, 6.887, 22.165], [9.354, 0.201, 20.36], [0.551, 9.612, 21.971], [0.558, 0.269, 18.32], [0.553, 1.639, 22.166], [5.803, 7.215, 23.979], [0.552, 4.362, 21.973], [5.748, 6.846, 18.726], [9.3, 9.654, 23.927], [5.985, 6.2, 16.727], [2.397, 5.493, 20.285], [9.049, 8.296, 19.656], [9.301, 1.962, 23.979], [0.679, 5.437, 18.378], [4.053, 8.36, 23.557], [7.551, 1.637, 22.165], [5.609, 1.34, 18.478], [5.801, 5.774, 22.457], [7.622, 0.726, 18.598], [2.363, 2.929, 20.095], [5.666, 5.508, 20.298], [4.015, 5.349, 18.199], [2.302, 7.213, 23.982], [5.91, 8.275, 20.155], [5.801, 0.524, 22.455], [9.302, 7.213, 23.981], [5.699, 0.3, 20.276], [0.641, 7.979, 18.302], [4.05, 4.36, 21.974], [0.506, 9.439, 19.817], [7.551, 9.611, 21.97], [2.282, 6.808, 18.669], [4.05, 9.61, 21.972], [2.601, 6.659, 16.356], [2.299, 9.655, 23.93], [2.301, 0.525, 22.456], [0.552, 6.888, 22.166], [9.302, 0.525, 22.454], [5.802, 1.964, 23.98], [5.801, 4.406, 23.932], [5.986, 2.991, 19.786], [9.417, 5.483, 20.313], [7.552, 3.109, 23.556], [4.052, 1.638, 22.167], [8.77, 3.86, 15.039], [4.051, 6.886, 22.169], [7.55, 4.361, 21.972], [2.299, 4.405, 23.932], [7.688, 4.108, 19.817], [9.302, 5.774, 22.457], [7.54, 9.632, 19.857], [0.692, 2.782, 18.194], [9.388, 1.333, 16.21], [4.265, 5.419, 16.169], [4.111, 4.037, 19.832], [9.301, 4.403, 23.929], [2.252, 8.231, 20.162], [9.451, 1.629, 18.197], [5.802, 9.655, 23.929], [0.62, 4.035, 19.843], [2.301, 1.51, 18.548], [4.052, 3.109, 23.557], [8.011, 3.375, 17.795], [6.884, 1.849, 14.271], [1.681, 4.219, 13.227], [7.855, 9.312, 15.758], [7.585, 5.768, 18.589], [9.558, 6.666, 18.566], [1.718, 6.02, 13.98], [5.736, 3.848, 15.768], [6.438, 9.442, 16.409], [2.659, 1.54, 16.334], [8.872, 7.766, 14.992], [5.457, 8.735, 15.469], [8.862, 2.015, 14.488], [6.81, 8.721, 10.629], [0.314, 7.801, 15.316], [4.062, 2.677, 18.259], [9.333, 2.94, 19.949], [0.047, 4.119, 12.094], [2.89, 2.412, 15.159], [7.658, 4.849, 16.45], [2.965, 3.964, 15.394], [4.469, 8.302, 13.618], [6.014, 0.388, 16.622], [6.628, 8.734, 17.803], [4.254, 2.147, 14.381]]}, "structure_after_r2SCAN": {"cell_angstrom": [10.5, 10.5, 29.0], "elements": "O O O O O Si O Si O O O O Si O Si O Si O Si O O O O Si O Si Si Si O Si O O O Si O Si Si O Si Si O O Si O O Si O Si O O O O O O O Si Si O O O O Si O O O O O O Si O O Si O O O O Hf O Hf Hf Hf Hf O O O O O O O Hf O O O O O O Hf O Hf Hf O O O O O O Hf O O O O Hf O Hf O O O Hf O Hf O O O O Hf O O O O O Hf Hf Hf O O Hf Hf O O Hf O Hf Hf Hf O O Zr O O Zr O O P O Zr O Zr O O O O O P Zr O Zr O O O", "tags": "1110100010101001100111111110100100011111110100100011001110100000010000101121112222212122212111212212111121221121212122222211221222121111121121121111111111111111111111111", "positions_angstrom": [[3.502, 2.011, 9.672], [2.515, 7.644, 9.551], [6.683, 6.624, 12.047], [7.817, 4.798, 7.784], [2.546, 3.487, 11.797], [1.522, 1.25, 6.034], [5.402, 3.393, 7.527], [4.64, 0.647, 6.165], [10.029, 9.728, 10.745], [2.52, 8.545, 5.214], [3.791, 4.469, 9.576], [1.077, 5.396, 6.514], [4.267, 0.682, 9.203], [9.558, 6.74, 7.746], [8.636, 4.002, 6.628], [9.625, 1.446, 9.572], [2.299, 7.047, 11.023], [3.071, 0.876, 5.92], [10.462, 2.067, 8.387], [3.687, 7.103, 11.803], [9.157, 7.262, 11.028], [7.373, 6.454, 9.478], [5.695, 9.57, 12.538], [0.362, 4.57, 10.522], [9.994, 1.322, 12.361], [10.13, 8.412, 11.683], [6.442, 10.083, 11.214], [1.106, 8.886, 5.931], [8.014, 5.725, 14.087], [4.436, 5.568, 5.532], [0.708, 10.421, 5.471], [1.107, 3.285, 9.601], [4.964, 9.688, 5.531], [10.241, 6.297, 6.326], [1.336, 2.779, 5.428], [2.154, 6.921, 14.872], [6.657, 5.454, 13.237], [7.749, 0.552, 11.267], [6.148, 2.696, 13.962], [9.353, 0.67, 11.055], [1.539, 5.651, 10.608], [9.592, 4.927, 9.631], [2.011, 4.146, 6.06], [1.147, 7.909, 11.779], [1.316, 8.785, 7.558], [4.153, 4.334, 8.012], [2.077, 1.968, 13.952], [5.995, 3.208, 6.003], [0.04, 7.7, 5.548], [4.352, 5.691, 7.153], [5.265, 5.918, 13.997], [9.482, 8.619, 13.12], [7.597, 3.036, 5.897], [9.241, 5.176, 5.659], [3.025, 10.157, 9.164], [2.792, 3.323, 10.24], [7.545, 7.301, 10.824], [9.753, 3.099, 7.369], [9.546, 5.964, 16.228], [5.626, 4.54, 5.138], [3.855, 8.33, 7.452], [4.02, 8.399, 5.823], [4.667, 7.1, 5.086], [5.421, 1.825, 5.399], [1.115, 1.322, 7.579], [5.383, 0.344, 10.276], [2.792, 3.655, 7.414], [5.012, 0.698, 7.749], [2.661, 8.774, 8.475], [3.067, 4.83, 5.018], [6.406, 3.889, 12.815], [8.626, 5.834, 8.714], [2.88, -0.211, 19.917], [4.606, -0.273, 18.045], [2.924, 1.482, 23.618], [3.156, 8.048, 14.269], [4.625, 8.887, 19.542], [4.605, 7.43, 18.086], [8.173, 7.88, 23.191], [2.922, 5.294, 22.096], [1.173, 7.881, 23.194], [1.173, 2.63, 23.193], [8.174, 6.407, 21.803], [10.01, -0.242, 19.948], [1.172, 9.132, 21.609], [1.234, -0.249, 17.942], [1.174, 1.158, 21.803], [6.424, 6.735, 23.617], [1.174, 3.882, 21.61], [6.318, 6.401, 18.391], [9.921, 9.174, 23.564], [6.52, 5.775, 16.406], [2.978, 5.003, 19.95], [9.633, 7.834, 19.284], [9.922, 1.482, 23.617], [1.267, 4.959, 18.022], [4.674, 7.88, 23.194], [8.172, 1.157, 21.803], [6.264, 0.945, 18.136], [6.422, 5.294, 22.095], [8.223, 0.243, 18.26], [2.966, 2.458, 19.711], [6.312, 5.021, 19.928], [4.582, 4.934, 17.904], [2.923, 6.733, 23.619], [6.515, 7.796, 19.831], [6.422, 0.044, 22.092], [9.923, 6.733, 23.618], [6.319, -0.172, 19.918], [1.243, 7.496, 17.998], [4.671, 3.88, 21.612], [1.152, 8.956, 19.474], [8.172, 9.131, 21.607], [2.879, 6.349, 18.381], [4.671, 9.13, 21.61], [3.042, 6.248, 16.096], [2.92, 9.175, 23.567], [2.922, 0.045, 22.094], [1.173, 6.408, 21.804], [9.923, 0.045, 22.092], [6.423, 1.484, 23.618], [6.422, 3.926, 23.569], [6.553, 2.502, 19.549], [10.002, 5.019, 19.942], [8.173, 2.629, 23.194], [4.673, 1.158, 21.804], [9.824, 3.463, 14.7], [4.672, 6.406, 21.807], [8.171, 3.881, 21.61], [2.92, 3.924, 23.57], [8.208, 3.666, 19.445], [9.923, 5.294, 22.094], [8.117, 9.147, 19.508], [1.282, 2.277, 17.85], [9.888, 0.827, 15.983], [4.724, 5.018, 15.882], [4.701, 3.572, 19.497], [9.922, 3.923, 23.566], [2.877, 7.766, 19.852], [10.122, 1.022, 17.976], [6.423, 9.175, 23.566], [1.208, 3.56, 19.476], [2.953, 1.06, 18.157], [4.673, 2.629, 23.194], [8.223, 2.926, 17.367], [7.373, 1.681, 13.959], [1.282, 3.82, 13.414], [8.385, 8.884, 15.524], [8.185, 5.319, 18.179], [10.155, 6.201, 18.216], [1.772, 5.651, 13.881], [6.189, 3.568, 15.336], [6.938, 9.032, 16.086], [3.315, 1.122, 15.948], [9.368, 7.384, 14.721], [5.995, 8.323, 15.116], [9.34, 1.584, 14.322], [6.984, 8.745, 10.473], [0.755, 7.65, 15.166], [4.7, 2.27, 17.893], [9.866, 2.505, 19.482], [-0.076, 4.138, 11.986], [3.348, 2.086, 14.816], [8.158, 4.462, 16.119], [3.358, 3.593, 15.216], [4.829, 7.918, 13.333], [6.584, -0.001, 16.248], [7.096, 8.339, 17.485], [4.661, 1.951, 13.904]]}, "run_times": ["melt and quench of 2 cells with the learned potential PET-MAD, 64 runs (169 atoms): 2,249 to 5,240 s each on 4 vCPUs (AMD EPYC, Intel Xeon).", "r²SCAN relaxation, 126 runs (169 atoms): 118 to 813 s each on 16 vCPUs (AMD EPYC, Intel Xeon).", "HSE06 single point, 3 runs (169 atoms): 500 to 731 s each on 16 vCPUs (AMD EPYC)."]}